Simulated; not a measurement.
{"formula": "C12H32Br2CoO10", "space_group": "P-1", "property": "magnetic ordering temperature, exchange couplings and magnons", "method": {"name": "r²SCAN+rVV10 fit to collinear orders' energies, with a classical Monte Carlo", "program": "The DFT code and UppASD 6.0.2", "known_error": "On insulators in our tests, it came within a quarter of the measured ordering temperature for 8 of 17, and was mostly too high."}, "notes": ["The couplings are from the energies of collinear orders, with the relaxed crystal held. 12 runs were made, in cells of up to 114 atoms. The k-meshes have 12 points.", "The Curie–Weiss temperature is much rougher than an ordering temperature, and can have the wrong sign where couplings compete.", "A coupling's neighbours are the number of such pairs that an atom of its first site has, on average.", "With the same couplings, quantum spins S would have mean-field and Curie–Weiss temperatures (S + 1)/S times as large as these classical ones.", "The remaining notes are on the crystal's structure and ground state.", "Without a U, the gap in r²SCAN+rVV10 of a compound with moments on an open d shell can be several times too narrow.", "r²SCAN+rVV10 can choose the wrong magnetic order, or give one to a crystal that really has none."], "caution": "Some of these results are doubtful; see the notes after them.", "structure": {"cell": {"a": 6.369, "b": 8.738, "c": 9.543, "alpha": 103.33, "beta": 100.04, "gamma": 91.41}, "sites": [["Co", "1a", 0, 0, 0], ["H", "2i", 0.0085, 0.8408, 0.198], ["H", "2i", 0.0849, 0.583, 0.3444], ["H", "2i", 0.1543, 0.2566, 0.9329], ["H", "2i", 0.1192, 0.7877, 0.7781], ["H", "2i", 0.1799, 0.1702, 0.4716], ["H", "2i", 0.1454, 0.5648, 0.9138], ["H", "2i", 0.2077, 0.8697, 0.5836], ["H", "2i", 0.2431, 0.4145, 0.3366], ["H", "2i", 0.2673, 0.4443, 0.6039], ["H", "2i", 0.3101, 0.153, 0.6494], ["H", "2i", 0.326, 0.8978, 0.8606], ["H", "2i", 0.3359, 0.914, 0.4436], ["H", "2i", 0.3525, 0.629, 0.5748], ["H", "2i", 0.3542, 0.5879, 0.1627], ["H", "2i", 0.3839, 0.6074, 0.8512], ["H", "2i", 0.4082, 0.7619, 0.1029], ["C", "2i", 0.1288, 0.4834, 0.3932], ["C", "2i", 0.1791, 0.1062, 0.5577], ["C", "2i", 0.1966, 0.9327, 0.4962], ["C", "2i", 0.2169, 0.5427, 0.555], ["C", "2i", 0.3176, 0.5539, 0.9286], ["C", "2i", 0.4247, 0.635, 0.0827], ["O", "2i", 0.0143, 0.8684, 0.3855], ["O", "2i", 0.0185, 0.1933, 0.9094], ["O", "2i", 0.0567, 0.6211, 0.6273], ["O", "2i", 0.1718, 0.8816, 0.8558], ["O", "2i", 0.3515, 0.3889, 0.897], ["Br", "2i", 0.3454, 0.1129, 0.1934]], "relaxed_in": "r²SCAN+rVV10", "starting_structure": "a measured one from the Crystallography Open Database"}, "values": {"neel_temperature_K": null, "mean_field_temperature_K": 5.5, "curie_weiss_temperature_K": -5.5, "model_keeps_the_order": true, "magnon_bandwidth_meV": 0.95, "fastest_magnon_speed_km_per_s": 0.92, "mean_spins_with_what_they_induce_μB": {"Co": 3.0}, "chief_couplings": [{"pair": "Co–Co", "distance_Å": 6.37, "neighbours": 2, "spins": "opposed", "J_meV": -0.72}]}, "ground_state": {"method": "r²SCAN+rVV10", "program": "dft", "energy_above_hull_meV_per_atom": 158, "magnetic_order": "antiferromagnetic"}, "notes_on_the_results": {"notes": ["They are fitted to E = −Σ J e·e over pairs of unit vectors, so a positive J favours parallel spins. There are 3 couplings, out to 9.5 Å, which take in those of longer bonds. Of the couplings, 2 are too small to tell from none, and taken as none. The fit misses the energies by 0.00 meV per spin, where those energies span 1.4 meV per spin.", "All of one atom's couplings add up to: Co +1.43 meV. In such a sum each counts as positive where it favours this order. In the model, parallel spins lie 1.4 meV per spin above this order, with the structure held.", "In the model this order is stable against every small turn, so no spiral, canting or other order lies lower.", "In a classical Monte Carlo (UppASD) it orders at 0.19 K, against 5.5 K in mean field. Its couplings of over a twentieth of the strongest join the spins only into chains. The Monte Carlo's figure then rests on what little holds the order together, and on the shape of the sample that was simulated, so it isn't given as a value. Whether and where the real crystal orders would also depend on quantum fluctuations and on the anisotropy, which is left out.", "The magnons are from linear spin-wave theory without anisotropy. The long waves' speed in the slowest direction couldn't be settled.", "The remaining notes are on the crystal's structure and ground state.", "Its volume ends 6% smaller than in the measured structure from which it began. The calculation leaves out thermal and zero-point expansion."]}, "run_times": {"this_property": ["r²SCAN+rVV10 single point, 12 runs (114 atoms, 12 k-points, spin-polarised): 31 to 58 s each on 16 vCPUs (Intel Xeon), summing to 8.0 min.", "UppASD, classical Heisenberg Monte Carlo temperature scan with the model's ground state and spin waves (2 spins and 2 couplings per cell, supercells of some thousands of spins): 17 s on 16 vCPUs (Intel Xeon).", "Together these used 2.2 vCPU-hours."]}}